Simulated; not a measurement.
{"formula": "MgZr2Al2", "space_group": "P4/mbm", "property": "optical response and colour of a metal", "method": {"name": "r²SCAN", "program": "dft", "known_error": "In our tests on 21 metals, its reflectance near 633 nm missed the measured one by 4 percentage points in the median, but by 19 to 28 in copper, TiN and AuAl₂, and in an earlier test by 38 in VN."}, "notes": ["The spectrum is that of independent particles, without local fields or spin–orbit coupling. The free electrons' damping isn't calculated, but taken as 0.1 eV. The transitions between bands are smeared by 0.1 eV, and their lifetimes, which would smooth peaks and dips, are left out.", "A reflectance is a flat surface's at normal incidence, and the colour is that of its mirror reflection in daylight. They and ε are means over polarisations. The film is free-standing and has that mean ε, and the sunlight is AM1.5G. The sphere is far smaller than the wavelength, and a value for a range is a mean over photon energy. The dip is the lowest clear local minimum from 390 to 750 nm, and its place is only rough.", "The lowest plasmon is taken as the first energy at which ε₁ rises through zero with an ε₂ under 2, or under 5 if that zero is sharp. The strongest peak of energy loss can lie far higher. Over 8 eV ε₁ often grazes zero, so the plasmon can be many eV wide, and another zero could have counted. Its energy hasn't been tested against measurement."], "structure": {"cell": {"a": 7.313, "c": 3.775}, "sites": [["Mg", "2a", 0, 0, 0], ["Zr", "4h", 0.176, 0.676, 0.5], ["Al", "4g", 0.3782, 0.8782, 0]], "relaxed_in": "r²SCAN", "starting_structure": "a calculated one from the Alexandria database"}, "values": {"unscreened_plasma_energy_of_free_electrons_eV": 2.02, "least_unscreened_plasma_energy_over_polarisations_eV": 1.94, "polarisation_of_plasmon_and_onset": "none, as they are those of the mean ε", "lowest_plasmon_eV": 15.06, "interband_onset_eV": null, "reflectance_percent": {"450 nm": 46, "550 nm": 52, "633 nm": 55, "650 nm": 56}, "permittivity_at_633_nm": {"ε1": -2.2, "ε2": 18}, "dip_in_reflectance": {"wavelength_nm": 570, "reflectance_percent": 51}, "interband_ε2": {"0.5 eV": 43, "0.75 eV": 42, "1 eV": 40, "1.25 eV": 41, "1.5 eV": 29, "2 eV": 17, "3 eV": 9.7, "5 eV": 11}, "plasmonic_quality_−ε1/ε2_at_633_nm": 0.12, "colour_CIELAB": {"L*": 78, "a*": -3, "b*": 5, "C*": 6}, "sunlight_absorbed_by_an_opaque_piece_percent": 44, "daylight_through_a_10_nm_film_percent": 26, "width_of_hyperbolic_range_eV": 0.0, "absorption_of_a_small_sphere_in_water_um2_per_um3": {"400 to 700 nm": 20, "700 to 1350 nm": 4.5}, "mean_interband_ε2_from_800_to_2500_nm": 39}, "ground_state": {"method": "r²SCAN", "program": "dft", "energy_above_hull_meV_per_atom": 77, "magnetic_order": "none"}, "notes_on_the_results": {"notes": ["The free electrons' plasma energy is 2.02 eV (2.1 across c and 1.9 along c). The mean ε₁ first rises through zero at 0.24 eV, but with an ε₂ of 73 that is too damped to count as a plasmon. The lowest zero that is sharp, or has little loss, is the plasmon at 15.06 eV.", "Up to 8 eV, the mean ε₂ of the transitions between bands has a local peak of 12 at 5.3 eV. It is already over 1 at 0.3 eV, the lowest energy that is looked at, so no onset is given. A clear window, in which it stays under 1 just above the plasmon, is looked for only where the plasmon lies under 5 eV.", "At 633 nm, by axis, ε is −4.2 + 17i across c and 1.7 + 19i along c. Depending on the polarisation, it reflects 56% across c and 51% along c, a contrast of 5 points.", "Between 0.5 and 5 eV, a small sphere of it in water absorbs with its most prominent peak at 3.32 eV, where its cross-section for each volume is 40 μm² per μm³ and ε is −1.7 + 6.6i for the polarisation that absorbs most. The sphere's plasmon needs ε₁ near −3.5 and a small ε₂.", "From 2.82 eV to 3.45 eV, ε₁ is negative for one polarisation and positive for another, and that is the widest of several such stretches. But to count as hyperbolic it has to be larger in size than ε₂ in both, and no such range is 0.05 eV wide. Within that stretch it comes nearest at 3.37 eV, where ε is 1.2 + 7.5i across c and −1.1 + 6.2i along c."]}, "run_times": {"this_property": ["r²SCAN single point with independent-particle optics (10 atoms, 300 k-points, 150-point k-mesh for the optics, 120 bands, k·p interpolation between the k-points): 51 s on 4 vCPUs (AMD EPYC)."]}}